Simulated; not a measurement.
{"formula": "RbH2PO2", "space_group": "Pnma", "property": "band gap under pressure", "method": {"name": "r²SCAN, from cells of slightly less and more volume with the shape and atoms relaxed, at 0 K", "program": "dft", "known_error": "In our tests of r²SCAN on nine mostly stiff crystals without moments, the gap's dE/d ln V was on average 1.0 eV from the measured one and its dE/dP 7 meV per GPa, though a soft crystal's error per GPa can be many times that."}, "notes": ["The remaining notes are on the crystal's structure and ground state.", "The gap in r²SCAN is typically 20 to 30% too narrow, by our tests."], "caution": "Some of these results are doubtful; see the notes after them.", "structure": {"cell": {"a": 7.887, "b": 6.444, "c": 7.528}, "sites": [["Rb", "4c", 0.1293, 0.25, 0.1394], ["H", "4c", -0.0177, 0.25, 0.5547], ["H", "4c", 0.2613, 0.25, 0.5509], ["P", "4c", 0.1232, 0.25, 0.6725], ["O", "8d", 0.1251, 0.0492, 0.7746]], "relaxed_in": "r²SCAN", "starting_structure": "a measured one from the Crystallography Open Database"}, "values": {"gap_slope_with_pressure_meV_per_GPa": 67.7, "gap_slope_with_log_volume_eV": -0.95, "least_direct_gap_slope_with_log_volume_eV": -1.31, "hydrostatic_bulk_modulus_GPa": 14.1}, "ground_state": {"method": "r²SCAN", "program": "dft", "energy_above_hull_meV_per_atom": 37, "band_gap_eV": 5.78, "magnetic_order": "none"}, "notes_on_the_results": {"notes": ["With 2% less and more volume (steps of 0.02 in ln V), and the shape and atoms relaxed, the pressure changes by +0.30 and −0.26 GPa, which is a bulk modulus of 14.1 GPa. Each 1% of volume changes a by 0.47%, b by 0.03% and c by 0.50%.", "The r²SCAN gap changes by +19 meV when squeezed and by −19 meV when stretched, so dE/d ln V is −0.95 eV and dE/dP is 67.7 meV per GPa.", "The least direct gap changes by +27 meV when squeezed and by −26 meV when stretched, so its dE/d ln V is −1.31 eV and its dE/dP is 92.9 meV per GPa.", "A slope of under 1 eV in the volume is within the method's error, so even its sign is unsure."]}, "run_times": {"this_property": ["r²SCAN relaxation in a fixed cell, 8 runs (24 atoms, 120 k-points): from 14 s (4 steps) to 23 s (7 steps) on 16 vCPUs (AMD EPYC), summing to 2.5 min.", "r²SCAN single point with band energies, 3 runs (24 atoms): from 8 s (24 k-points, bands at 34 k-points) to 12 s (36 k-points, bands at 34 k-points) on 16 vCPUs (AMD EPYC), summing to 32 s.", "Together these used 49 vCPU-minutes."]}}